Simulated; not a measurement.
{"formula": "Na4OsN3", "space_group": "Cc", "property": "Mössbauer parameters", "of": {"nucleus": "189Os"}, "method": {"name": "r²SCAN", "program": "dft", "known_error": "These runs use the DFT code's usual PAW data, as the ground state did."}, "notes": ["The parameters are for atoms at rest. Velocities are for the γ ray of 36.2 keV. The coupling is eQVzz, for the ground level's tabulated quadrupole moment Q of +860 mb (Stone, IAEA, INDC(NDS)-0833, 2021).", "The hyperfine field rests on the calculated magnetic order, leaves out its orbital and dipolar parts, which can be as large, and isn't given as a value. It has hardly been tested at this nucleus, and may be several times off.", "The isomer shift is against a source of ¹⁸⁹Ir, from the density at the nucleus by a straight line that is fitted to the measured shifts of 5 sites. So few sites, none of them in an alloy, make the known error itself unsure, and three of them are complex ions, which we calculated in salts of our own choice. We haven't compared this nucleus's calculated couplings with measured ones.", "Spin–orbit coupling is left out, which can move the gradients at and beside Os. In our tests it moved some heavy elements' by next to nothing, and Bi's in Bi₂Se₃ by over half.", "The gradients are those of the magnetic state, whose order, uneven filling of the orbitals or slight distortion can give a site a gradient or an asymmetry that the structure's symmetry forbids.", "The gradient at Os depends on how its open d shell is filled, which spin–orbit coupling, left out here, can change. In our tests on four salts of Fe with nearly degenerate d orbitals, the splittings were mostly 1.6 to 3 times too large.", "The remaining notes are on the crystal's structure and ground state.", "r²SCAN can choose the wrong magnetic order, or give one to a crystal that really has none."], "caution": "The crystal's structure or ground state is in some doubt; see the notes after the results.", "values": {"sites": {"Os": {"isomer_shift_mm_per_s": -3.24, "quadrupole_coupling_mm_per_s": 28.45, "Vzz_1e21_V_per_m2": 39.9, "asymmetry": 0.29, "Vzz_axis": "at 89° to its shortest bond (to N)", "contact_hyperfine_field_T": null}}}, "structure": {"cell": {"a": 10.872, "b": 5.966, "c": 8.691, "beta": 114.33}, "sites": [["Na", "4a", 0, 0.1541, 0], ["Na", "4a", 0.0754, 0.3072, 0.6764], ["Na", "4a", 0.1909, 0.1659, 0.4051], ["Na", "4a", 0.2767, 0.3282, 0.0672], ["Os", "4a", 0.4051, 0.156, 0.7871], ["N", "4a", 0.0606, 0.5003, 0.9151], ["N", "4a", 0.2472, 0.0143, 0.6935], ["N", "4a", 0.446, 0.4316, 0.7409]], "relaxed_in": "r²SCAN", "starting_structure": "a guess, made by putting other elements into another crystal's structure, and relaxing or resizing it with learned potentials"}, "ground_state": {"method": "r²SCAN", "program": "dft", "energy_above_hull_meV_per_atom": 12, "magnetic_order": "antiferromagnetic"}, "notes_on_the_results": {"notes": ["At Os the calculation gives a contact hyperfine field of size 2.4 T.", "By Löwdin's projections in the DFT code, Os's d orbitals hold 6.29 electrons, and dxy + dx²−y² − (dxz + dyz)/2 − dz² is −0.68, with z along the axis of Vzz. These counts move charge from anions to cations, so they compare only between sites with like neighbours, and to about 0.03 electron. A positive imbalance makes Vzz more positive, but uneven p orbitals, which aren't counted, often outweigh it.", "The remaining notes are on the crystal's structure and ground state.", "Where a spin is spread over several atoms, as here, the gap in r²SCAN was typically about half of HSE06's in our tests."]}, "run_times": {"this_property": ["r²SCAN single point with electric field gradients (16 atoms, 189 k-points, spin-polarised): 4.1 min on 4 vCPUs (Intel Xeon).", "r²SCAN single point (16 atoms, 189 k-points, spin-polarised): 66 s on 16 vCPUs (AMD EPYC).", "Together these used 34 vCPU-minutes."]}}